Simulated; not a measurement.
{"formula": "NiGa", "space_group": "Pm-3m", "property": "surface energy and work function", "of": {"face": "(1 1 1)", "termination": "half a plane of Ga, with Ni at 0.83 Å beneath it as cut"}, "method": {"name": "r²SCAN on a slab", "program": "dft", "known_error": "In our r²SCAN tests, work functions were 0.2 eV too low on average and up to 0.7 (37 faces of 16 crystals), and five elements' mean surface energies within 21% of measurement; compounds' are untested."}, "notes": ["The slab has no spin, so any moment that Ni would take up at the face is left out.", "The surface stress is rough: in our test on one face of a metal, it went from 0.8 to 1.9 N/m with the mesh and the thickness.", "The cut leaves half of one plane on each side, and a face that ends in a whole plane can have very different values.", "The cut breaks 41.8 Ni–Ga (2.49 Å), 20.9 Ga–Ga (2.88 Å) and 20.9 Ni–Ni (2.88 Å) bonds per nm², for the two new faces together.", "The slab is bare and stoichiometric. A learned potential (PET-OMat) chose its cut and starting positions, from which r²SCAN relaxed it. A reconstruction may have been missed, and no other thickness was tried.", "The remaining notes are on the crystal's structure and ground state.", "A real form can lie above another if it is made at high pressure or temperature. DFT can also misrank two forms, as r²SCAN puts rutile above anatase, and hcp Co above bcc."], "structure": {"cell": {"a": 2.878}, "sites": [["Ni", "1a", 0, 0, 0], ["Ga", "1b", 0.5, 0.5, 0.5]], "relaxed_in": "r²SCAN", "starting_structure": "a measured one from the Crystallography Open Database", "slab": {"atoms": 36, "thickness_A": 15.0, "surface_cell": {"a": 4.07, "b": 7.05, "gamma": 90.0}}}, "values": {"surface_energy_J_per_m2": 1.63, "work_function_eV": 4.67, "tensile_surface_stress_averaged_over_directions_N_per_m": 1.9, "outer_atoms_move_out_from_slab_middle_A": {"Ga": -0.12}}, "ground_state": {"method": "r²SCAN", "program": "dft", "energy_above_hull_meV_per_atom": 41, "magnetic_order": "none"}, "notes_on_the_results": {"notes": ["Another cut of this face gives 1.56 J/m², as the mean of its two sides.", "Another cut of this face gives 1.42 J/m².", "The remaining notes are on the crystal's structure and ground state.", "The crystal lies 41 meV per atom above another structure of this formula, one built by analogy with a form of NiIn, in space group P6/mmm."]}, "run_times": {"this_property": ["The learned potential PET-OMat, first guess at the structure, which DFT may not use (2 atoms): 10 s on 4 vCPUs (AMD EPYC).", "The learned potential PET-OMat, screening and relaxations of candidate slabs, 3 runs (at most 112 atoms): from 25 s (1 face) to 57 s (7 faces) on 16 vCPUs, summing to 1.8 min.", "r²SCAN relaxation in a fixed cell (16 atoms, 117 k-points, cell with vacuum, 5 steps): 25 s on 4 vCPUs (AMD EPYC 9R45).", "r²SCAN relaxation in a fixed cell, 5 runs (cell with vacuum): from 16 s (20 atoms, 81 k-points, 4 steps) to 94 s (36 atoms, 54 k-points, 6 steps) on 16 vCPUs (AMD EPYC), summing to 3.3 min.", "r²SCAN single point, 6 runs: from 15 s (4 atoms, 4,508 k-points) to 2.2 min (16 atoms, 266 k-points, cell with vacuum) on 4 vCPUs, summing to 4.3 min.", "r²SCAN single point, 5 runs (cell with vacuum): from 16 s (20 atoms, 196 k-points) to 99 s (36 atoms, 112 k-points) on 16 vCPUs (AMD EPYC), summing to 4.1 min.", "Together these used 2.8 vCPU-hours.", "These runs were for 6 cuts of its faces together."]}}